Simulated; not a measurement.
{"formula": "Rb5PdAuO2", "space_group": "P4/mmm", "property": "electric field gradients and quadrupole couplings", "method": {"name": "r²SCAN+rVV10", "program": "dft", "known_error": "These runs use's own PAW data, which differ from the ground state's."}, "notes": ["The gradients are for atoms at rest. Vzz is the tensor's principal value of largest size. A coupling is the size of eQVzz/h, for the isotope's tabulated quadrupole moment Q (Stone, IAEA, INDC(NDS)-0833, 2021). A site's number counts its element's sites in the structure's order.", "Spin–orbit coupling is left out, which can move the gradients at and beside Au. In our tests it moved some heavy elements' by next to nothing, and Bi's in Bi₂Se₃ by over half."], "caution": "Some of these results are doubtful; see the notes after them.", "values": {"sites": {"Rb1": {"Vzz_1e21_V_per_m2": -18.3, "asymmetry": 0.0, "isotope": "87Rb", "quadrupole_coupling_size_MHz": 59.1, "highest_NQR_line_MHz": 29.6}, "Rb2": {"Vzz_1e21_V_per_m2": -18.5, "asymmetry": 0.26, "isotope": "87Rb", "quadrupole_coupling_size_MHz": 59.6, "highest_NQR_line_MHz": 30.2}, "Pd": {"Vzz_1e21_V_per_m2": null}, "Au": {"Vzz_1e21_V_per_m2": 0.18, "asymmetry": 0.0, "Vzz_axis": "along c", "isotope": "197Au", "quadrupole_coupling_size_MHz": 2.38, "highest_NQR_line_MHz": 1.19}, "O": {"Vzz_1e21_V_per_m2": 6.38, "asymmetry": 0.0, "isotope": "17O", "quadrupole_coupling_size_MHz": 3.95, "highest_NQR_line_MHz": 1.18}}}, "structure": {"cell": {"a": 5.512, "c": 9.385}, "sites": [["Rb", "1a", 0, 0, 0], ["Rb", "4i", 0, 0.5, 0.2861], ["Pd", "1b", 0, 0, 0.5], ["Au", "1c", 0.5, 0.5, 0], ["O", "2g", 0, 0, 0.2821]], "relaxed_in": "r²SCAN+rVV10", "starting_structure": "a calculated one from the Alexandria database"}, "ground_state": {"method": "r²SCAN+rVV10", "program": "dft", "energy_above_hull_meV_per_atom": 57, "magnetic_order": "none"}, "notes_on_the_results": {"notes": ["In 10²¹ V/m², Vzz comes out as −17.0 (asymmetry 0.00) at Pd. That isn't given as a value, since it's what is left of large parts that cancel, on which our codes have disagreed.", "At Au, a coarser mesh of k-points changes the gradient by 8%.", "By Löwdin's projections in the DFT code, Au's d orbitals hold 9.96 electrons, and dxy + dx²−y² − (dxz + dyz)/2 − dz² is 0.00, with z along the axis of Vzz. These counts move charge from anions to cations, so they compare only between sites with like neighbours, and to about 0.03 electron. A positive imbalance makes Vzz more positive, but uneven p orbitals, which aren't counted, often outweigh it.", "The gradient at Au is less sure than the known error says. Those of linear gold(I) were 11 to 38% too small, and those of square-planar gold(III) up to 1.9 mm/s off, most of all where the measured one is near zero.", "At Rb1, Rb2 and O, a coarser mesh of k-points may change the gradient by up to a quarter, or by 0.04 × 10²¹ V/m² where it is small."]}, "run_times": {"this_property": ["r²SCAN+rVV10 single point with electric field gradients (9 atoms, 1,440 k-points): 76 s on 4 vCPUs (Intel Xeon).", "r²SCAN+rVV10 single point with electric field gradients on a coarser k-mesh as a check (9 atoms, 640 k-points): 53 s on 4 vCPUs (Intel Xeon).", "r²SCAN+rVV10 single point (9 atoms, 300 k-points): 43 s on 4 vCPUs (Intel Xeon).", "Together these used 11 vCPU-minutes."]}}